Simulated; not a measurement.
{"formula": "C12H12CuN2O6", "space_group": "Cc", "property": "magnetic ground state among collinear orders", "method": {"name": "r²SCAN+rVV10", "program": "dft", "known_error": "On insulators without a U in our tests, it told rightly whether a magnet has a net moment or is an antiferromagnet in 124 of 135, missed measured ordered moments by 0.4 μB on average, and gave an order to 9 of 22 that really have none. Its competing phases and elements may have used one too. Put on one zero, their energies agreed within 0.13 meV per atom in nine of ten, but about one magnetic run in fifty ended in another state."}, "notes": ["The moments are spins alone, and a site's is that within a sphere whose radius is about 0.4 of its atom's shortest bond.", "A label such as N1 counts that element's sites, in the structure's order.", "r²SCAN binds monovalent Cu in oxides too weakly against divalent Cu and the metal, by about 0.1 eV for each Cu atom in our test against measurement. So it makes Cu₂O unstable against CuO and Cu, though the real one is stable.", "Without a U, the gap in r²SCAN+rVV10 of a compound with moments on an open d shell can be several times too narrow."], "caution": "Some of these results are doubtful; see the notes after them.", "structure": {"cell": {"a": 4.819, "b": 25.179, "c": 10.649, "beta": 96.13}, "sites": [["N", "4a", 0, 0.0564, 0], ["N", "4a", 0.1851, 0.3246, 0.2805], ["H", "4a", 0.0426, 0.463, 0.7205], ["H", "4a", 0.2049, 0.3669, 0.784], ["H", "4a", 0.1995, 0.4983, 0.4351], ["H", "4a", 0.2347, 0.2755, 0.8062], ["H", "4a", 0.2943, 0.1363, 0.5688], ["H", "4a", 0.2994, 0.2522, 0.0278], ["H", "4a", 0.3233, 0.105, 0.0742], ["H", "4a", 0.422, 0.1362, 0.4413], ["H", "4a", 0.4071, 0.3731, 0.9067], ["H", "4a", 0.3855, 0.4303, 0.0806], ["H", "4a", 0.405, 0.1908, 0.9094], ["H", "4a", 0.4477, 0.335, 0.1427], ["Cu", "4a", 0.3384, 0.3859, 0.3845], ["C", "4a", 0.0059, 0.2314, 0.1588], ["C", "4a", 0.2079, 0.263, 0.1124], ["C", "4a", 0.2304, 0.0223, 0.662], ["C", "4a", 0.232, 0.0659, 0.0785], ["C", "4a", 0.2916, 0.3093, 0.1756], ["C", "4a", 0.3525, 0.0666, 0.7452], ["C", "4a", 0.354, 0.0276, 0.1599], ["C", "4a", 0.3825, 0.4919, 0.5011], ["C", "4a", 0.3954, 0.2523, 0.7681], ["C", "4a", 0.3984, 0.3179, 0.59], ["C", "4a", 0.4892, 0.4683, 0.0815], ["C", "4a", 0.4902, 0.2057, 0.8262], ["O", "4a", 0.0212, 0.1699, 0.9937], ["O", "4a", 0.1073, 0.4392, 0.2882], ["O", "4a", 0.2029, 0.1057, 0.7632], ["O", "4a", 0.1987, 0.3426, 0.6268], ["O", "4a", 0.2169, 0.3812, 0.8698], ["O", "4a", 0.2513, 0.145, 0.4806]], "relaxed_in": "r²SCAN+rVV10", "starting_structure": "a measured one from the Crystallography Open Database"}, "values": {"magnetic_order": "antiferromagnetic", "kind_of_order_is_decided_in_this_method": false, "net_moment_μB_per_formula_unit": 0.0, "site_moments_μB": {"N1": [0.05, -0.05], "N2": [0.06, -0.06], "Cu": [0.66, -0.66], "O1": [0.06, -0.06], "O2": [0.05, -0.05]}, "list_of_orders": [{"order": "the ground state's order (spins opposed in none of the Cu–Cu pairs at 4.82 Å, all at 7.83 Å and all at 8.85 Å)", "energy_meV_per_magnetic_atom": -0.2}, {"order": "spins opposed in none of the Cu–Cu pairs at 4.82 Å, all at 7.83 Å and none at 8.85 Å", "energy_meV_per_magnetic_atom": -0.1}, {"order": "spins opposed in none of the Cu–Cu pairs at 4.82 Å, half at 7.83 Å and half at 8.85 Å", "energy_meV_per_magnetic_atom": -0.1}, {"order": "spins opposed in all of the Cu–Cu pairs at 4.82 Å, none at 7.83 Å and half at 8.85 Å", "energy_meV_per_magnetic_atom": -0.1}, {"order": "parallel spins", "energy_meV_per_magnetic_atom": 0}]}, "ground_state": {"method": "r²SCAN+rVV10", "program": "dft", "energy_above_hull_meV_per_atom": 203}, "notes_on_the_results": {"notes": ["By their coarse meshes of k-points, the list's energies can be several meV off.", "The lowest orders that were compared lie within 1 meV per magnetic atom of each other, so in this method the crystal would order only below about 10 K, if at all, unless other pairs of spins couple more strongly.", "Its volume ends 5% smaller than in the measured structure from which it began.", "The magnetic order is undecided, since the lowest states are too close to rank with confidence. One of them has a net moment of 1.0 μB per formula unit, and the values are for another. Spins are parallel out to 4.82 Å, and opposed in all of the Cu–Cu pairs at 7.83 Å and in all at 8.85 Å. The spins form alternating (010) layers, 5.8 to 6.8 Å apart.", "This is the lowest state found from ten collinear starts. The list's distances and energies, per Cu, are from rougher runs with fewer k-points, on the structure relaxed from parallel spins. With the full k-points, and relaxed only where that promised a gain, this state lies 0.2 meV per Cu below parallel spins. Relaxing this order promised next to no gain, so its structure is the one to which the parallel start relaxed. The gap depends on the order: in r²SCAN+rVV10 and on the same k-points, another state, with a net moment of 1.0 μB per formula unit, has a gap that is 0.07 eV narrower. The list leaves out further states, from −0.1 up."]}}